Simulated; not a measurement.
{"formula": "K3Co(CN)6", "space_group": "P2_1/c", "property": "elastic stiffness", "method": {"name": "r²SCAN, from the stresses under strains of about 1% with the atoms relaxed, at 0 K", "program": "dft", "known_error": "In our tests of r²SCAN on semiconductors and insulators without moments, the bulk modulus was typically 6% from the measured one (167 crystals), and the shear modulus 4%, mostly too high (57)."}, "notes": ["The constants are the independent ones, in Voigt's notation, with x along a and y in the plane of a and b.", "The first three moduli are a polycrystal's, as Hill's means of Reuss's and Voigt's bounds, and they give the sound speeds and the Debye temperature. The hydrostatic bulk modulus is a single crystal's, in the limit of zero pressure. The minimum conductivity is Cahill's estimate of what vibrations alone would carry in the same solid fully disordered, at high temperature, and isn't the crystal's.", "An elastically stable crystal can still have unstable vibrations.", "The remaining notes are on the crystal's structure and ground state.", "The gap in r²SCAN is typically 20 to 30% too narrow, by our tests.", "r²SCAN puts the magnetic metals Cr, Fe and Co too low in energy beside many of their compounds, so this crystal's energy above the hull may be too high."], "caution": "Some of these results are doubtful; see the notes after them.", "structure": {"cell": {"a": 7.006, "b": 10.321, "c": 8.328, "beta": 107.45}, "sites": [["K", "2a", 0, 0, 0], ["K", "4e", 0.4988, 0.2292, 0.875], ["Co", "2c", 0, 0, 0.5], ["C", "4e", 0.1196, 0.1637, 0.5272], ["C", "4e", 0.1812, 0.5554, 0.8876], ["C", "4e", 0.1825, 0.5507, 0.2053], ["N", "4e", 0.1999, 0.2362, 0.0471], ["N", "4e", 0.2922, 0.5896, 0.8166], ["N", "4e", 0.2947, 0.5807, 0.3337]], "relaxed_in": "r²SCAN", "starting_structure": "a calculated one from the Materials Project"}, "values": {"bulk_modulus_GPa": 19.4, "shear_modulus_GPa": 6.0, "young_modulus_GPa": 16.3, "poisson_ratio": 0.36, "elastically_stable": true, "elastic_constants_GPa": {"C11": 24.0, "C12": 15.9, "C13": 12.7, "C22": 30.7, "C23": 13.1, "C33": 38.9, "C44": 6.2, "C55": 10.7, "C66": 2.2, "C15": -2.6, "C25": 2.1, "C35": 1.4, "C46": -1.2}, "density_g_per_cm3": 1.92, "hydrostatic_bulk_modulus_GPa": 19.1, "bulk_modulus_bounds_GPa": [19.1, 19.7], "shear_modulus_bounds_GPa": [4.7, 7.3], "universal_anisotropy_index": 2.8, "bulk_over_shear_modulus": 3.24, "young_moduli_along_x_y_z_GPa": [13.4, 18.3, 30.7], "linear_compressibilities_along_x_y_z_per_TPa": [26.4, 13.4, 12.5], "longitudinal_sound_speed_km_per_s": 3.77, "transverse_sound_speed_km_per_s": 1.76, "mean_sound_speed_km_per_s": 1.99, "debye_temperature_K": 226, "minimum_lattice_thermal_conductivity_W_per_m_K": 0.59}, "measured": ["Measured: density 1.878 g/cm³ (298 K).", "Measured: density 1.91 g/cm³ (298 K).", "Measured: density 1.906 g/cm³ (monoclinic)."], "ground_state": {"method": "r²SCAN", "program": "dft", "energy_above_hull_meV_per_atom": 49, "magnetic_order": "none"}, "notes_on_the_results": {"notes": ["The crystal is so anisotropic that its polycrystal's shear modulus, and what follows from that, is only a rough guide."]}, "run_times": {"this_property": ["r²SCAN relaxation in a fixed cell for the elastic constants, 9 runs (32 atoms, 40 k-points): from 19 s (3 steps) to 34 s (5 steps) on 16 vCPUs (AMD EPYC), summing to 4.0 min."]}}